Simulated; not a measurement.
{"formula": "CaPt5Sb", "space_group": "R-3", "property": "plasma frequency and Fermi velocity", "method": {"name": "r²SCAN", "program": "The DFT code and BoltzTraP2 26.3.1", "known_error": "In our tests on 28 metals, its plasma frequencies missed the measured ones by 13% in the median and were mostly too high, most of all in the magnets Fe and FeSn, at 1.7 and 2.6 times the measured."}, "notes": ["BoltzTraP2 interpolated the bands from 2864 irreducible k-points. The sums over the Fermi surface are at 300 K, without spin–orbit coupling. The plasma frequency is Drude's, unscreened. All electrons are taken to have one mean free path λ, which isn't calculated. Correlations that make electrons heavier are left out."], "structure": {"cell": {"a": 5.364, "c": 30.865}, "sites": [["Ca", "3a", 0, 0, 0], ["Ca", "3b", 0, 0, 0.5], ["Pt", "6c", 0, 0, 0.1659], ["Pt", "6c", 0, 0, 0.3123], ["Pt", "18f", 0.0021, 0.4468, 0.5727], ["Sb", "6c", 0, 0, 0.3943]], "relaxed_in": "r²SCAN", "starting_structure": "a calculated one, made by putting other elements into a structure from the Materials Project or the Crystallography Open Database and relaxing it with the learned potential PET-OMat"}, "values": {"plasma_frequency_eV": 2.36, "rms_fermi_velocity_1e5_m_per_s": 2.23, "resistivity_times_mean_free_path_1e-16_ohm_m2": 23.1, "lowest_plasma_frequency_eV": 2.35, "highest_plasma_frequency_eV": 2.38, "resistivity_times_mean_free_path_along_best_axis_1e-16_ohm_m2": 22.2, "resistivity_times_mean_free_path_along_worst_axis_1e-16_ohm_m2": 23.6}, "ground_state": {"method": "r²SCAN", "program": "dft", "energy_above_hull_meV_per_atom": 30, "magnetic_order": "none"}, "notes_on_the_results": {"notes": ["The plasma frequency is 2.35 eV in the ab plane and 2.38 along c, with a root mean square of 2.36. On their own k-mesh, these sums have 0.79 states per eV and atom at the Fermi level.", "The resistivity times λ is 23.6 × 10⁻¹⁶ Ω m² in the ab plane and 22.2 along c, with a harmonic mean of 23.1."]}, "run_times": {"this_property": ["r²SCAN single point with band energies, 13 runs (14 atoms, 242 k-points): from 14 s (bands at 58 k-points) to 63 s (bands at 454 k-points) on 16 vCPUs, summing to 7.8 min.", "BoltzTraP2, band interpolation and Boltzmann transport, 5 runs (14 atoms): from 4 s (8 bands, 58 irreducible k-points) to 47 s (9 bands, 2,864 irreducible k-points) on 4 vCPUs (AMD EPYC), summing to 65 s.", "Together these used 2.2 vCPU-hours."]}}